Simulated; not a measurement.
{"formula": "Ni2NbSn", "space_group": "Fm-3m", "property": "surface energy and work function", "of": {"face": "(1 0 0)", "terminations": ["NbSn, with 2 Ni at 1.54 Å beneath it as cut", "2 Ni, with NbSn at 1.54 Å beneath it as cut"]}, "method": {"name": "r²SCAN on a slab", "program": "dft", "known_error": "In our r²SCAN tests, work functions were 0.2 eV too low on average and up to 0.7 (37 faces of 16 crystals), and five elements' mean surface energies within 21% of measurement; compounds' are untested."}, "notes": ["The slab has no spin, so any moment that Ni would take up at the face is left out.", "The surface stress is rough: in our test on one face of a metal, it went from 0.8 to 1.9 N/m with the mesh and the thickness.", "The cut breaks 21.2 Ni–Nb (2.66 Å), 21.2 Ni–Sn (2.66 Å), 10.6 Nb–Sn (3.07 Å) and 10.6 Ni–Ni (3.07 Å) bonds per nm², for the two new faces together.", "The slab's two sides differ, so its energy and stress are their means, and any pair of numbers is in the order of the terminations.", "The slab is bare and stoichiometric. A learned potential (PET-OMat) chose its cut and starting positions, from which r²SCAN relaxed it, with its middle held. A reconstruction may have been missed, and no other thickness was tried.", "The values leave out spin–orbit coupling.", "The remaining notes are on the crystal's structure and ground state.", "A real form can lie above another if it is made at high pressure or temperature. DFT can also misrank two forms, as r²SCAN puts rutile above anatase, and hcp Co above bcc."], "values": {"mean_surface_energy_J_per_m2": 1.99, "work_function_eV": [3.96, 4.79], "mean_tensile_surface_stress_averaged_over_directions_N_per_m": 2.1, "outer_atoms_move_out_from_slab_middle_A": [{"Nb": -0.15, "Sn": 0.18}, {"Ni": -0.25}]}, "structure": {"cell": {"a": 6.149}, "sites": [["Ni", "8c", 0.25, 0.25, 0.25], ["Nb", "4a", 0, 0, 0], ["Sn", "4b", 0.5, 0.5, 0.5]], "relaxed_in": "r²SCAN", "starting_structure": "a measured one from the Crystallography Open Database", "slab": {"atoms": 20, "thickness_A": 15.4, "surface_cell": {"a": 4.35, "b": 4.35, "gamma": 90.0}}}, "ground_state": {"method": "r²SCAN", "program": "dft", "energy_above_hull_meV_per_atom": 88, "magnetic_order": "none"}, "notes_on_the_results": {"notes": ["Another cut of this face gives 1.93 J/m².", "Another cut of this face gives 1.85 J/m².", "The remaining notes are on the crystal's structure and ground state.", "Another structure of this formula, one from Alexandria in space group P6_3/mmc, lies 47 meV per atom below the crystal."]}, "run_times": {"this_property": ["The learned potential PET-OMat, first guess at the structure, which DFT may not use (4 atoms): 8 s on 4 vCPUs (Intel Xeon).", "The learned potential PET-OMat, screening and relaxations of candidate slabs, 3 runs (at most 112 atoms): from 33 s (1 face) to 2.0 min (8 faces) on 16 vCPUs, summing to 3.4 min.", "r²SCAN relaxation in a fixed cell, 6 runs (cell with vacuum): from 18 s (16 atoms, 81 k-points, 5 steps) to 77 s (40 atoms, 36 k-points, 5 steps) on 16 vCPUs (AMD EPYC), summing to 4.7 min.", "r²SCAN single point, 6 runs: from 25 s (20 atoms, 169 k-points, cell with vacuum) to 87 s (40 atoms, 81 k-points, cell with vacuum) on 16 vCPUs (AMD EPYC), summing to 5.8 min.", "r²SCAN single point, 5 runs: from 41 s (4 atoms, 3,211 k-points) to 74 s (4 atoms, 3,510 k-points) on 4 vCPUs (AMD EPYC), summing to 5.0 min.", "Together these used 4.0 vCPU-hours.", "These runs were for 6 cuts of its faces together."]}}